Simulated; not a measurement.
{"formula": "Zr5NiSb3", "space_group": "P6_3/mcm", "property": "surface energy and work function", "of": {"face": "(0 0 0 1)", "termination": "half a plane of Zr2Ni, with Zr3Sb3 at 1.45 Å beneath it as cut"}, "method": {"name": "r²SCAN on a slab", "program": "dft", "known_error": "In our r²SCAN tests, work functions were 0.2 eV too low on average and up to 0.7 (37 faces of 16 crystals), and five elements' mean surface energies within 21% of measurement; compounds' are untested."}, "notes": ["The slab has no spin, so any moment that Ni would take up at the face is left out.", "The surface stress is rough: in our test on one face of a metal, it went from 0.8 to 1.9 N/m with the mesh and the thickness.", "The cut leaves half of one plane on each side, and a face that ends in a whole plane can have very different values.", "The cut breaks 21.8 Zr–Zr (2.89 to 3.63 Å), 18.7 Zr–Sb (3.03 to 3.11 Å), 4.7 Zr–Ni (2.63 Å) and 1.6 Ni–Ni (2.89 Å) bonds per nm², for the two new faces together.", "The slab is bare and stoichiometric. A learned potential (PET-OMat) chose its cut and starting positions, from which r²SCAN relaxed it. A reconstruction may have been missed, and no other thickness was tried.", "The values leave out spin–orbit coupling."], "values": {"surface_energy_J_per_m2": 1.42, "work_function_eV": 3.31, "tensile_surface_stress_averaged_over_directions_N_per_m": 1.7, "outer_atoms_move_out_from_slab_middle_A": {"Zr": -0.16, "Ni": -0.49}}, "structure": {"cell": {"a": 8.613, "c": 5.785}, "sites": [["Zr", "4d", "1/3", "2/3", 0], ["Zr", "6g", 0.2553, 0, 0.25], ["Ni", "2b", 0, 0, 0], ["Sb", "6g", 0.6115, 0, 0.25]], "relaxed_in": "r²SCAN", "starting_structure": "a calculated one from the Materials Project", "slab": {"atoms": 72, "thickness_A": 11.6, "surface_cell": {"a": 8.61, "b": 14.92, "gamma": 90.0}}}, "ground_state": {"method": "r²SCAN", "program": "dft", "energy_above_hull_meV_per_atom": 0, "magnetic_order": "none"}, "notes_on_the_results": {"notes": ["Another cut of this face gives 1.41 J/m², as the mean of its two sides.", "Another cut of this face gives 1.43 J/m², as the mean of its two sides."]}, "run_times": {"this_property": ["The learned potential PET-OMat, first guess at the structure, which DFT may not use (18 atoms): 14 s on 4 vCPUs (AMD EPYC).", "The learned potential PET-OMat, screening and relaxations of candidate slabs, 3 runs (at most 112 atoms): from 55 s (1 face) to 4.1 min (12 faces) on 16 vCPUs (AMD EPYC), summing to 6.3 min.", "r²SCAN relaxation in a fixed cell (36 atoms, 35 k-points, cell with vacuum, 4 steps): 92 s on 4 vCPUs (Intel Xeon 6975P-C).", "r²SCAN relaxation in a fixed cell, 2 runs (cell with vacuum): 6 s (54 atoms, 21 k-points, 6 steps) and 10 s (72 atoms, 15 k-points, 8 steps) on one H100 GPU.", "r²SCAN single point, 3 runs (cell with vacuum): from 35 s (36 atoms, 70 k-points) to 2.8 min (72 atoms, 28 k-points) on 16 vCPUs (AMD EPYC), summing to 5.0 min.", "r²SCAN single point, 2 runs (18 atoms): 5.2 min (630 k-points) and 7.7 min (640 k-points) on 4 vCPUs.", "r²SCAN single point (36 atoms, 336 k-points): 5 s on one H100 GPU.", "r²SCAN relaxation in a fixed cell, 2 runs (36 atoms, 25 k-points, cell with vacuum): 51 s (6 steps) and 72 s (7 steps) on 16 vCPUs (AMD EPYC).", "r²SCAN single point, 3 runs: from 21 s (18 atoms, 588 k-points) to 46 s (36 atoms, 49 k-points, cell with vacuum) on 16 vCPUs (AMD EPYC), summing to 1.9 min.", "Together these used 5.0 vCPU-hours and 20 s of an H100.", "These runs were for 5 cuts of its faces together."]}}